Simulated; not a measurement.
{"formula": "Ag2CdSiTe2Se2", "space_group": "C2", "property": "dielectric response", "method": {"name": "r²SCAN perturbation theory for the field, and r²SCAN+rVV10 finite displacements for the vibrations, at 0 K", "program": "dft"}, "notes": ["In our tests on crystals that have gaps under 1.5 eV and no Pb or Bi, the electronic permittivity was up to 40% off.", "The indices and the reflectance, at normal incidence, hold well below the gap and above the vibrations, and the polarisability is by Clausius and Mossotti's relation. A single permittivity is a mean over directions, and the single index and the reflectance follow from the mean electronic permittivity. The principal indices are listed lowest first, and the birefringence is their spread.", "Tensors have x along a and y in the plane of a and b, and a Born tensor is that of the atom at its site's listed position, with a row for each direction of the field.", "The listed frequencies are harmonic, at Γ and transverse, with each degenerate set given once. Stability away from Γ wasn't calculated.", "The static permittivity is for a cell that keeps its shape, so it leaves out any part from a piezoelectric strain.", "The values leave out spin–orbit coupling.", "The remaining notes are on the crystal's structure and ground state.", "r²SCAN+rVV10 puts Cu's and Ag's filled d levels too high, so such a compound's gap is typically 0.6 to 1.1 eV too narrow, and can close.", "With spin–orbit coupling a gap in r²SCAN+rVV10 is usually too narrow, so it needn't be nearer the real one than the gap without."], "caution": "Some of these results are doubtful; see the notes after them.", "structure": {"cell": {"a": 13.541, "b": 6.044, "c": 6.004, "beta": 114.75}, "sites": [["Ag", "4c", 0.2487, 0, 0.2842], ["Cd", "2a", 0, 0.533, 0], ["Si", "2b", 0, 0.051, 0.5], ["Te", "4c", 0.1277, 0.8039, 0.8387], ["Se", "4c", 0.1102, 0.253, 0.3738]], "relaxed_in": "r²SCAN+rVV10", "starting_structure": "a calculated one from the Open Quantum Materials Database"}, "values": {"static_permittivity": 11.0, "electronic_permittivity": 8.24, "ionic_permittivity": 2.77, "refractive_index": 2.87, "principal_refractive_indices": [2.813, 2.864, 2.934], "birefringence": 0.121, "reflectance_below_the_gap": 0.234, "electronic_polarisability_Å3_per_formula_unit": 37.7, "static_permittivity_tensor": [[10.3, 0, -0.2], [0, 11.5, 0], [-0.2, 0, 11.3]], "electronic_permittivity_tensor": [[8.17, 0, 0.33], [0, 8.21, 0], [0.33, 0, 8.36]], "born_charges_e": [{"site": "Ag", "mean": 1.15, "tensor": [[1.2, 0, 0.16], [-0.15, 1.1, 0.02], [-0.01, -0.09, 1.15]]}, {"site": "Cd", "mean": 2.4, "tensor": [[1.89, 0, -0.45], [0, 2.81, 0], [-0.47, 0, 2.49]]}, {"site": "Si", "mean": 2.59, "tensor": [[2.59, 0, -0.13], [0, 2.58, 0], [0, 0, 2.6]]}, {"site": "Te", "mean": -1.54, "tensor": [[-1.28, -0.2, -0.09], [-0.2, -1.52, 0.64], [-0.05, 0.7, -1.83]]}, {"site": "Se", "mean": -2.1, "tensor": [[-2.16, -0.59, 0.22], [-0.82, -2.28, 0.64], [0.29, 0.56, -1.86]]}], "infrared_active_frequencies_cm-1": [26, 28, 37, 58, 59, 64, 111, 117, 122, 133, 133, 144, 148, 159, 167, 172, 177, 186, 338, 355, 401], "permittivity_that_each_adds": [0.07, 0.01, 0.08, 0.09, 0.07, 0.06, 0.22, 0.48, 0.58, 0.03, 0.09, 0.0, 0.05, 0.06, 0.14, 0.13, 0.02, 0.0, 0.2, 0.21, 0.16], "other_optical_frequencies_cm-1": [], "highest_polar_longitudinal_frequency_cm-1": 413}, "ground_state": {"method": "r²SCAN+rVV10", "program": "dft", "energy_above_hull_meV_per_atom": 60, "magnetic_order": "none"}, "notes_on_the_results": {"notes": ["The least direct gap is only 0.83 eV in r²SCAN, whose gaps are usually too narrow, so the electronic permittivity and the figures that follow from it may be too large. In our tests r²SCAN's ε∞ was 7% above measurement in GaAs, but 29% in Cu₂O, whose band edge has d states.", "Of the 2.77 that the ions add to the mean permittivity, 0.58 comes from the vibration at 122 cm⁻¹ (kinetic energy 36% Ag, 24% Cd, 22% Se and 16% Te) and 0.48 from that at 117 cm⁻¹ (33% Ag, 32% Te and 25% Cd). The lowest vibration that adds 0.1 or more is at 111 cm⁻¹ (57% Ag and 37% Te), and adds 0.22. The polar vibrations' mean frequency, weighted by what each adds and taken over inverse squares, is 106 cm⁻¹. That leaves out those under 37 cm⁻¹, which together add only 0.08.", "The lowest optical vibration's kinetic energy is 33% Ag, 30% Cd, 25% Te and 12% Se, and the highest one's 84% Si and 15% Se."], "on_the_method": {"known_error": "In our tests against measurements, in r²SCAN, electronic permittivities over 5, in transition metals' compounds, were typically 16% too high (12 crystals), and static ones under 20 in those compounds were 13% off (10, mostly measured at room temperature)."}}, "run_times": {"this_property": ["r²SCAN+rVV10 finite-difference Γ-point phonons with their ground state (8 atoms, 96 k-points): 8.3 min on 4 vCPUs (Intel Xeon).", "r²SCAN DFPT permittivity and Born charges with their ground state (8 atoms, 96 k-points, 320-point k-mesh for the density and further k-points of its own for the field's response): 3.1 min on 4 vCPUs (AMD EPYC 9R05).", "Together these used 46 vCPU-minutes."]}}